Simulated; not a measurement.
{"formula": "Cs3Sc3PaSe8", "space_group": "R-3m", "property": "Bader charges", "method": {"name": "r²SCAN+rVV10, with Bader's analysis of the density", "program": "our DFT code", "known_error": "In our tests on over 100 crystals, our DFT code's and VASP's mean charges of an element differed by 0.01 e in the median, and by about 0.3 e at most, in perchlorates, where our DFT code's match a calculation with all the electrons."}, "notes": ["Sites are numbered by element in the order of the structure's list, and are given only where an element's atoms differ by 0.05 e or more.", "A Bader charge is not an oxidation state: in a salt it's usually smaller, and in an alloy it also counts how the atoms share the space.", "Our own script averages the atoms' charges, and gives any maximum of the density on a bond between two like atoms of a non-metal or metalloid to those atoms.", "The values leave out spin–orbit coupling.", "The remaining notes are on the crystal's structure and ground state.", "Few compounds of Pa have been made, so a missing competing phase is likelier than usual.", "A partly filled 5f shell has several states in r²SCAN, and a calculation can end in one that is up to 0.1 eV per atom above the lowest, with another gap and another ranking of the magnetic orders.", "r²SCAN puts the filled 5f levels of protactinium too high and the empty ones too low, so the real gap may be much wider than r²SCAN's.", "The ground state's band edges weren't searched for again with spin–orbit coupling, so its gap with that may be too wide. The ground state's two gaps alone don't show whether spin–orbit coupling has inverted the bands.", "With spin–orbit coupling a gap in r²SCAN+rVV10 is usually too narrow, unless the bands are inverted, so it needn't be nearer the real one than the gap without.", "r²SCAN+rVV10 can choose the wrong magnetic order, or give one to a crystal that really has none."], "caution": "The crystal's structure or ground state is in some doubt; see the notes after the results.", "values": {"mean_charges_e": {"Cs": 0.79, "Sc": 1.82, "Pa": 2.09, "Se": -1.24}, "charges_of_unlike_sites_e": {"Se1": -1.29, "Se2": -1.22}, "mean_basin_volumes_Å3": {"Cs": 36.7, "Sc": 11.0, "Pa": 21.1, "Se": 36.2}}, "structure": {"cell": {"a": 8.029, "c": 25.11}, "sites": [["Cs", "9d", 0.5, 0, 0.5], ["Sc", "9e", 0.5, 0, 0], ["Pa", "3a", 0, 0, 0], ["Se", "6c", 0, 0, 0.2748], ["Se", "18h", 0.1598, 0.8402, 0.6058]], "relaxed_in": "r²SCAN+rVV10", "starting_structure": "a calculated one from the Alexandria database"}, "ground_state": {"method": "r²SCAN+rVV10", "program": "our DFT code", "energy_above_hull_meV_per_atom": 4, "magnetic_order": "antiferromagnetic", "kind_of_order_is_decided_in_this_method": false}, "notes_on_the_results": {"notes": ["The basins leave out 3% of the cell, where the density is under 0.001 electrons per bohr³.", "The remaining notes are on the crystal's structure and ground state.", "The ground state's moments on protactinium are the spins alone, without the orbital moments that spin–orbit coupling brings. The real moments on protactinium, and their order, may be quite different, or they may vanish.", "The magnetic order is undecided, since the lowest states are too close to rank with confidence. The spins lie 8.0 Å or more apart and hardly couple, so they would be paramagnetic at all but the lowest temperatures."]}, "run_times": {"this_property": ["Our DFT code, r²SCAN+rVV10 single point with Bader charges (30 atoms, 64 k-points, spin-polarised): 2.6 min on 16 vCPUs (Intel Xeon)."]}}